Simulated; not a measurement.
{"formula": "Na2Cu2ZrS4", "space_group": "C2/m", "property": "effective masses", "method": {"name": "r²SCAN without spin–orbit coupling or phonons, as the bare bands' conductivity masses, averaged over each edge's carriers at 300 K", "program": "Our DFT code and BoltzTraP2 26.3.1"}, "notes": ["A carrier's mass is the harmonic mean over directions.", "The distance to the next band is the least at one k-point, among the states within 0.1 eV of the edge.", "The remaining notes are on the crystal's structure and ground state.", "r²SCAN puts Cu's and Ag's filled d levels too high, so such a compound's gap is typically 0.6 to 1.1 eV too narrow, and can close."], "caution": "Some of these results are doubtful; see the notes after them.", "structure": {"cell": {"a": 13.676, "b": 3.728, "c": 7.068, "beta": 112.45}, "sites": [["Na", "4i", 0.138, 0, 0.5591], ["Cu", "4i", 0.32, 0, 0.0116], ["Zr", "2a", 0, 0, 0], ["S", "4i", 0.2045, 0, 0.2008], ["S", "4i", 0.4891, 0, 0.2469]], "relaxed_in": "r²SCAN", "starting_structure": "a calculated one from the Materials Project"}, "values": {"electron_mass_mₑ": 0.51, "electron_masses_by_direction_mₑ": {"along b": 0.31, "at 4° from c": 0.45, "at 4° from the normal to the bc plane": 2.6}, "electron_density_of_states_mass_mₑ": 0.65, "effective_density_of_conduction_states_at_300_K_per_cm3": 1.3e+19, "conduction_bottom_at": "Γ", "distance_to_the_next_conduction_band_eV": 1.5, "hole_mass_mₑ": 0.83, "hole_masses_by_direction_mₑ": {"along b": 0.35, "along a": 1.6, "normal to the ab plane": 13}, "hole_density_of_states_mass_mₑ": 1.6, "effective_density_of_valence_states_at_300_K_per_cm3": 5e+19, "valence_top_at": "Γ", "distance_to_the_next_valence_band_eV": 0.37}, "ground_state": {"method": "r²SCAN", "program": "our DFT code", "energy_above_hull_meV_per_atom": 1, "magnetic_order": "none"}, "repeats": [{"of": "a calculation of effective masses", "report": ["Carrier masses, on the structure that our DFT code relaxed, by BoltzTraP2 on VASP's bands in r²SCAN without spin–orbit coupling, whose gap is 0.11 eV. They are averaged over the carriers in all of a band edge's valleys at 300 K, with one relaxation time.", "Electrons, whose edge lies at Γ: 0.31 mₑ along b, 0.45 at 4° from c and 2.55 at 4° from the normal to the bc plane, with a harmonic mean of 0.51. Their density-of-states mass, with all bands and valleys, is 0.64 mₑ. At the edge's own wavevector, the next band lies 1.63 eV higher. Among the states within 0.1 eV of the edge, that vertical distance falls to about 1.50 eV.", "Holes, whose edge lies at Γ: 0.35 mₑ along b, 1.57 along a and 13.0 normal to the ab plane, with a harmonic mean of 0.84. Their density-of-states mass, with all bands and valleys, is 1.57 mₑ. At the edge's own wavevector, the next band lies 0.49 eV lower. Among the states within 0.1 eV of the edge, that vertical distance falls to about 0.37 eV.", "Each run chooses its own uniform k-mesh, which here has 384 points, so part of any difference from another run may be the mesh's."], "run_times": {"this_calculation": ["BoltzTraP2, band interpolation and Boltzmann transport (9 atoms, 3 bands, 556 irreducible k-points): 7 s on 4 vCPUs (Intel Xeon)."]}}], "notes_on_the_results": {"notes": ["The gap of these bands, 0.11 eV, is well under HSE06's with spin–orbit coupling, 0.73, so their edges may be other states than the real ones, or have other shapes."], "on_the_method": {"known_error": "These bands' gap is far from HSE06's, which our tests don't cover, and a light band's mass can then be off by a factor of two or more."}}, "run_times": {"this_property": ["Our DFT code, r²SCAN single point with band energies, 5 runs (9 atoms, 144 k-points): from 8 s (bands at 112 k-points) to 12 s (bands at 222 k-points) on 16 vCPUs (AMD EPYC), summing to 47 s.", "BoltzTraP2, band interpolation and Boltzmann transport (9 atoms, 3 bands, 554 irreducible k-points): 7 s on 4 vCPUs (Intel Xeon).", "Together these used 13 vCPU-minutes."]}}